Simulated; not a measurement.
{"formula": "Eu5Sn3S12", "space_group": "Pmc2_1", "property": "plasma frequency and Fermi velocity", "method": {"name": "r²SCAN", "program": "The DFT code and BoltzTraP2 26.3.1", "known_error": "In our tests on 28 metals, its plasma frequencies missed the measured ones by 13% in the median and were mostly too high, most of all in the magnets Fe and FeSn, at 1.7 and 2.6 times the measured."}, "notes": ["r²SCAN puts europium's filled 4f states too high, so the real crystal may be a semiconductor, with no Fermi surface.", "These are the figures of the magnetic order that is given, and can change much with that order.", "The remaining notes are on the crystal's structure and ground state.", "r²SCAN can make the volume of a compound of divalent Eu 5% too small.", "r²SCAN can choose the wrong magnetic order in a metal."], "caution": "Some of these results are doubtful; see the notes after them.", "values": {"plasma_frequency_eV": null, "rms_fermi_velocity_1e5_m_per_s": null, "resistivity_times_mean_free_path_1e-16_ohm_m2": null, "spin_polarisation_of_current_percent": null}, "structure": {"cell": {"a": 3.938, "b": 20.267, "c": 11.568}, "sites": [["Eu", "2a", 0, 0.0889, 0], ["Eu", "2a", 0, 0.1028, 0.3669], ["Eu", "2a", 0, 0.2603, 0.7817], ["Eu", "2a", 0, 0.3819, 0.4089], ["Eu", "2a", 0, 0.4123, 0.038], ["Sn", "2b", 0.5, 0.09, 0.6754], ["Sn", "2b", 0.5, 0.2488, 0.1885], ["Sn", "2b", 0.5, 0.4241, 0.6951], ["S", "2a", 0, 0.0226, 0.7604], ["S", "2a", 0, 0.1617, 0.5955], ["S", "2a", 0, 0.2442, 0.3379], ["S", "2a", 0, 0.2553, 0.0423], ["S", "2a", 0, 0.4902, 0.7551], ["S", "2b", 0.5, 0.0236, 0.4899], ["S", "2b", 0.5, 0.1234, 0.1837], ["S", "2b", 0.5, 0.1606, 0.8553], ["S", "2b", 0.5, 0.3195, 0.5905], ["S", "2b", 0.5, 0.3548, 0.8761], ["S", "2b", 0.5, 0.3729, 0.2166], ["S", "2b", 0.5, 0.4794, 0.4993]], "relaxed_in": "r²SCAN", "starting_structure": "a measured one from the Crystallography Open Database"}, "ground_state": {"method": "r²SCAN", "program": "dft", "energy_above_hull_meV_per_atom": 0, "magnetic_order": "ferromagnetic", "kind_of_order_is_decided_in_this_method": false}, "notes_on_the_results": {"notes": ["The sums over the Fermi surface are at 300 K, without spin–orbit coupling. The plasma frequency is Drude's, unscreened. All electrons are taken to have one mean free path λ, which isn't calculated. Correlations that make electrons heavier are left out. The figures below failed a check, so they are only a guide, and aren't given as values.", "The plasma frequency is 1.11 eV along a, 0.35 along c and 0.20 along b, with a root mean square of 0.68. The root-mean-square velocity is 0.58 × 10⁵ m/s.", "The resistivity times λ is 47.3 × 10⁻¹⁶ Ω m² along a, 182 along c and 340 along b, with a harmonic mean of 101.", "The mean plasma frequency is 0.68 eV for the majority spin and 0.00 eV for the minority spin, which add in squares. In these sums the two spins have 1.23 and 0.00 states per eV and atom. With one relaxation time, the current's spin polarisation is 100%, in favour of the majority spin.", "These figures aren't settled: between the two densest k-meshes that were used, the lowest, the middle and the highest plasma frequency differ by 0.00, 0.02 and 0.32 eV, and their root mean square by 26%.", "These figures fail our check of the slopes at some points, where the interpolated ones are about 166% too steep.", "The remaining notes are on the crystal's structure and ground state.", "The magnetic order is undecided, since the lowest states are too close to rank with confidence.", "r²SCAN puts europium's filled 4f states too high, which often closes a gap, and then makes its magnetic order unreliable. In that functional the crystal's electrons nearly fill whole bands, so the real one may well be a semiconductor.", "Spin–orbit coupling takes the ground state's density of states at the Fermi level from 1.05 to 1.27 per eV per atom. So large a change may come from a sharp peak, and is then unreliable."]}, "run_times": {"this_property": ["r²SCAN single point with band energies, 63 runs (40 atoms, 108 k-points, spin-polarised): from 5.0 min (bands at 135 k-points) to 24 min (bands at 156 k-points) on 16 vCPUs, summing to 11 h.", "BoltzTraP2, band interpolation and Boltzmann transport, 6 runs (40 atoms): from 5 s (44 bands, 28 irreducible k-points) to 46 s (44 bands, 2,040 irreducible k-points) on 4 vCPUs (AMD EPYC), summing to 82 s.", "BoltzTraP2, band interpolation and Boltzmann transport (40 atoms, 44 bands, 4,224 irreducible k-points): 79 s on 32 vCPUs (Intel Xeon).", "Together these used 183 vCPU-hours."]}}